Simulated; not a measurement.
{"formula": "Li3V(PO4)2", "space_group": "P-1", "property": "magnetic ground state among collinear orders", "method": {"name": "r²SCAN+U (U = 1 eV on V)", "program": "dft", "known_error": "On oxides and halides with a U in our tests, it told rightly whether a magnet has a net moment or is an antiferromagnet in 158 of 184, missed measured ordered moments by 0.3 μB on average, and gave an order to 10 of 11 that really have none. Its competing phases and elements may have used any of our builds. Put on one zero, their energies agreed within 0.13 meV per atom in nine of ten, but about one magnetic run in fifty ended in another state."}, "notes": ["The moments are spins alone, and a site's is that within a sphere whose radius is about 0.4 of its atom's shortest bond.", "The crystal's structure is within 0.1 Å of space group C2/m.", "In our tests on oxides, the gap in r²SCAN with a U missed measured ones by 0.5 eV on average, and was about as often too wide as too narrow.", "With a U, an order of the d orbitals can distort a crystal far more than it really does."], "caution": "Some of these results are doubtful; see the notes after them.", "values": {"magnetic_order": "antiferromagnetic", "kind_of_order_is_decided_in_this_method": true, "net_moment_μB_per_formula_unit": 0.0, "site_moments_μB": {"V": [1.55, -1.55]}, "list_of_orders": [{"order": "the ground state's order (spins opposed in all of the V–V pairs at 4.86 Å, none at 4.88 Å and all at 6.17 Å)", "energy_meV_per_magnetic_atom": -1.5}, {"order": "spins opposed in none of the V–V pairs at 4.86 Å, all at 4.88 Å and all at 6.17 Å", "energy_meV_per_magnetic_atom": -1.5}, {"order": "spins opposed in all of the V–V pairs at 4.86 Å, none at 4.88 Å and none at 6.17 Å", "energy_meV_per_magnetic_atom": -1.5}, {"order": "spins opposed in none of the V–V pairs at 4.86 Å, all at 4.88 Å and none at 6.17 Å", "energy_meV_per_magnetic_atom": -1.4}, {"order": "parallel spins", "energy_meV_per_magnetic_atom": 0}]}, "structure": {"cell": {"a": 4.859, "b": 4.876, "c": 6.167, "alpha": 89.98, "beta": 89.46, "gamma": 67.44}, "sites": [["Li", "1a", 0, 0, 0], ["Li", "2i", 0.329, 0.3232, 0.2278], ["V", "1b", 0, 0, 0.5], ["P", "2i", 0.3509, 0.3513, 0.7388], ["O", "2i", 0.2399, 0.6965, 0.7331], ["O", "2i", 0.2412, 0.2431, 0.533], ["O", "2i", 0.2464, 0.2449, 0.9396], ["O", "2i", 0.301, 0.7632, 0.2692]], "relaxed_in": "r²SCAN+U (U = 1 eV on V)", "starting_structure": "a calculated one from the Materials Project"}, "ground_state": {"method": "r²SCAN+U", "program": "dft", "energy_above_hull_meV_per_atom": 18}, "notes_on_the_results": {"notes": ["By their coarse meshes of k-points, the list's energies can be several meV off.", "The crystal's relaxation began in space group C2/m with 14 atoms in the primitive cell, and didn't keep that symmetry.", "Spins are opposed in all of the V–V pairs at 4.86 Å and in none at 4.88 Å. The spins form alternating (101) layers, 3.6 Å apart.", "This is the lowest state found from nine collinear starts. The list's distances and energies, per V, are from rougher runs with fewer k-points, on the structure relaxed from parallel spins. With the full k-points, and relaxed only where that promised a gain, this state lies 1.5 meV per V below parallel spins. Relaxing this order promised next to no gain, so its structure is the one to which the parallel start relaxed. The list leaves out further states, from −0.3 up.", "The electrons with a U may settle in several states, and this is the lowest that a search found in this cell. The orbitals with a U have less symmetry than the starting structure, and the atoms were free to follow."]}}